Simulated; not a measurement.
{"film": "amorphous In–Ga–Zn oxide (In:Ga:Zn = 1:1:4)", "defect": "one F in place of an O", "series": "F atoms in place of O in amorphous In–Ga–Zn oxide (In:Ga:Zn = 1:1:4), from site to site", "method": "Plane-wave PAW DFT in our DFT code, at the one k-point (¼, ¼, ¼) and at the film's own fixed lattice. r²SCAN found the structures, with the middle of a smooth cutoff at 330 eV in the searches and then at 540 eV. HSE06, DD-PBE0 and HISS are single points at those structures, at 510 eV. DD-PBE0 has 1/ε∞ = 0.272 of exact exchange, by the film's calculated ε∞, and HISS is a double range-separated hybrid. An even number of electrons was relaxed without spin, and then tested for a lower magnetic state in r²SCAN, but not in the hybrids. \"HSE06, relaxed\" is no single point, but has each structure converged again in HSE06. At each charge DFT relaxed starting structures about the site. Where a first round of those gave a form of the wanted sort, with an even number of electrons, a learned potential proposed more. The lowest form of that sort was taken, which needn't be the lowest in the cell. Where hops were searched, it then settled, step by step, into any lower minimum that it reaches with its charge kept, either over less than 0.2 eV or, if that minimum is no hop away, by a way no higher than its lowest hop. The film wasn't annealed about it. At +1 it's the ion F⁻ at the chosen O's site, or within 2.5 Å of it. At −1, r²SCAN searched for a form that traps two further electrons on metals, of which one lies within 4.2 Å of that site or of the ion. Where there is none, or the level (+1/−1) lies over the conduction edge, it's a shallow donor as far as this search shows, and any such trap is at most metastable. Its starts had the ion at or beside its site, so that form and level are for an ion that has had no time to diffuse away. Parting into a neutral vacancy and a distant ion is often lower, and is estimated apart, where both were calculated. That adds the vacancy's formation energy to that of the added ion that is its cell's lowest in r²SCAN, with no interaction or barrier. Charge 0 wasn't searched, since all three traps of one electron that we tested gave it to the band in a larger cell. A formation energy has the Fermi level at the same method's conduction edge, counts F from ½F₂ and O from ½O₂ at rest, and has Kumagai and Oba's correction for a charge's images. A level (q/q′) is the Fermi level at which those charges' lowest forms tie. Unless they say otherwise, levels are counted from the same method's conduction edge in the perfect cell, with its atoms at rest, so a positive one is in the band. The valence edge is that cell's highest filled level, and a level under it means that the holes would rather be in the band. Two charges' forms may lie at different places, and what is calculated from both then includes the energy of that move. The edges are from a 2×2×2 mesh through Γ. Electrons that spread over more than a quarter of the atoms are the band's, and give no value. Atoms' charges and spins, lengths and harmonic wavenumbers are r²SCAN's, the last with all but the defect's own atoms held. A free energy adds the ideal gases, those atoms' modes and an O₂'s spin states, less the chosen O's three modes for each O of the film that those atoms include or replace, and no other change in the film's vibrations or edges. To see whether the glass itself had relaxed, each of r²SCAN's forms was undone and relaxed, which can miss a gain. A form one hop away wasn't, and may include one. It's the end of a hop that was recorded, and others may end lower. In, Ga and Zn count as bonded to O, F or N within 2.65, 2.35 and 2.5 Å, and to Cl within 0.35 more. Two anions are bonded within 2.1 Å, or 2.3 with Cl. A metal's count of O leaves out an added O₂. Its bond to O is broken or made if it passes that length by 0.15 Å on both sides. Coordinates are in Å from the middle of the defect's anions, or from the O that has most of a lone hole, as are a form's distances to the chosen site and to other forms. The film's change leaves out any atom that is added or taken out, with its bonds.", "film's_making": "The film is modelled by 6 cubic, periodic and stoichiometric cells of 156 atoms, with no surface and no hydrogen of their own. A learned potential cooled each from a melt, at 10 K/ps from 1,900 to 700 K, at no pressure. 2 more of this film's cells were dropped for beginning to crystallise. r²SCAN relaxed the cells to zero pressure, though a cube keeps a shear stress of about 1 GPa, and aged them: it put a vacancy (neutral, and +2) or a proton at each O, or a hydride beside each metal atom, relaxed, undid that and relaxed again, and kept any form that was over 0.04 eV lower with no O–O or metal–metal bond. A wider search can still find lower ones. A sputtered or ALD film isn't made so, and its structure may differ.", "known_errors": "At 30 sites of ten such defects in three compositions, r²SCAN's search was repeated with up to twice the starts and other random shakes. Of their 55 forms, 51 kept their energy within 0.05 eV. The other four differed by 0.3 to 0.5 eV (20 to 35% of r²SCAN's mean gap), two each way, so a search can miss a lower form. The two that fell were among the five traps beside F or Cl, so the level (+1/−1) may well be too high, there by 0.15 eV. In cells four times as large, relaxed again in r²SCAN at the lower cutoff and with no new search, 55 formation energies moved by 0.13 eV, and 39 levels by 0.12 (root mean squares; both about 9% of that gap). Those of charged added O, of two holes and of two trapped electrons moved by up to 0.5. At the same structures, 16 r²SCAN levels differed in VASP by 0.04 eV, and 47 formation energies by 0.08 (root mean squares; 3 and 6% of that gap). From each method's conduction edge, 27 two-electron levels of added O, and of N, F or Cl in an O's place, lay on average 0.60 eV higher in r²SCAN than in the RPA with G₀W₀'s edge, and 0.42 higher in HSE06 (20 and 14% of G₀W₀'s gap). DD-PBE0's and HISS's differed from the RPA's by 2 and 4% of it (root mean squares).", "lab_check": "No energy or level of this defect in an amorphous film was compared with a measurement, so those and their trends with composition are unchecked. In crystals, the enthalpies of making ZnF₂ and GaF₃ from their metals' oxides and F₂, with O₂ given off, were compared with measured ones, at 298 K and with r²SCAN's harmonic modes. HSE06's were 2.5% off (0.05 eV for each F; a root mean square), within our bar of 0.2 eV, r²SCAN's and DD-PBE0's 3%, and HISS's 6%. In crystalline In₂O₃ and ZnO, r²SCAN's search found no form that traps further electrons. That agrees with measured films of In₂O₃ and (Mg,Zn)O, in which F is a shallow donor, though most of their F gives no carrier. HSE06's gap of amorphous InGaZnO₄ is 21% under measured ones, and DD-PBE0's and HISS's are 8 to 9% over.", "cell": {"atoms": "In12 Ga12 Zn48 O84", "side_Å": 12.46, "film's_density_g/cm³": 5.7}, "site": "cell 3, site 128 (InZn3), an O that was chosen at random, apart from its cell's others", "that_O_in_the_perfect_film": {"its_metals_(and_how_many_O_each_has)": "Zn at 1.91 Å (5 O), Zn at 1.95 Å (4 O), Zn at 1.96 Å (4 O), In at 2.18 Å (6 O)", "Bader_charge_e": -1.29, "electron's_potential_energy_over_the_mean_at_O_eV": 0.32, "atoms_within_3.5_Å_of_it_xyz": "O 0.00 0.00 0.00; Zn 1.02 1.35 0.90; Zn 0.90 -1.27 -1.17; Zn -1.37 1.03 -0.96; In -0.05 -1.26 1.78; O 1.79 -1.94 0.53; O -1.94 2.15 0.53; O 0.78 0.36 2.84; O -2.58 -0.39 -1.47; O -2.10 -0.33 2.13; O 1.77 2.46 -0.71; O -0.38 -2.56 -1.88; O -1.18 -2.81 1.11; O 3.00 0.63 1.21; Zn -3.01 -1.36 0.42; O -0.77 1.99 -2.61; O 1.62 -0.79 -2.93; Ga -2.12 1.56 2.26"}, "cell's_gap_eV": {"r²SCAN": 1.22, "HSE06": 2.38, "DD-PBE0": 3.29, "HISS": 3.27, "HSE06, relaxed": 2.44}, "calculated_static_permittivity_in_the_correction": 12.2, "charges": [{"charge": "+1", "starting_structures": "26", "it_is": "a fluoride ion", "its_anions": [{"atom": "F", "its_metals_(and_how_many_O_each_has)": "Zn at 2.07 Å (3 O), Zn at 2.07 Å (4 O), Zn at 2.15 Å (3 O), In at 2.37 Å (5 O)", "Bader_charge_e": -0.8}], "from_the_chosen_site_Å": 0.14, "film's_change": {"furthest_move": "O by 0.49 Å", "bonds_made": "1 Zn–O"}, "atoms_within_3.5_Å_xyz": "F 0.00 0.00 0.00; Zn 1.03 -1.41 -1.10; Zn 0.60 1.66 1.09; Zn -1.52 1.16 -0.96; In 0.02 -1.28 1.99; O 1.77 -1.86 0.65; O -1.48 2.10 0.74; O -2.57 -0.37 -1.28; O 0.72 0.51 2.81; O 1.65 2.50 -0.49; O -2.05 -0.31 2.25; O -0.38 -2.54 -1.77; O -1.15 -2.72 1.20; Zn -2.96 -1.39 0.57; O 1.63 -0.76 -2.80; O -0.79 2.08 -2.50; O 3.05 0.68 1.30", "its_own_atoms'_wavenumbers_cm⁻¹": [378, 282, 199], "formation_energy_eV": {"r²SCAN": -1.22, "HSE06": -0.94, "DD-PBE0": -0.56, "HISS": -0.59, "HSE06, relaxed": -0.91}, "of_which_the_images'_correction_in_r²SCAN_eV": 0.14, "to_add_for_a_free_energy_eV": {"against": "1 bar of F₂ and 0.2 bar of O₂", "100 °C": -0.08, "250 °C": -0.11, "400 °C": -0.14}}, {"charge": "−1", "starting_structures": "37, of which 27 shared their charge with a band, or had no bond to hold it", "it_is": "a fluoride ion, with two electrons trapped near it", "its_anions": [{"atom": "F", "its_metals_(and_how_many_O_each_has)": "Zn at 2.06 Å (3 O), Zn at 2.09 Å (4 O), Zn at 2.25 Å (2 O), In at 2.42 Å (5 O)", "Bader_charge_e": -0.81}], "trapped_electrons": {"in_a_bond_whose_level_is_mixed_with_r²SCAN's_highest_valence_state,_or_lies_under_it": "In with 3 O (and gains 0.58 e), Zn with 2 O (and gains 0.37 e)", "closest_of_those_metals": "In–Zn at 2.78 Å, against 3.45 in the perfect film"}, "from_the_chosen_site_Å": 0.16, "film's_change": {"furthest_move": "O by 3.41 Å", "move_over_0.5_Å": "2 O, 1 Zn and 1 In", "bonds_broken": "2 In–O and 3 Zn–O", "bonds_made": "5 Zn–O"}, "atoms_within_3.5_Å_xyz": "F 0.00 0.00 0.00; Zn 1.04 -1.42 -1.06; Zn 0.63 1.64 1.13; Zn -1.50 1.30 -1.06; In 0.06 -1.32 2.03; O -1.45 2.11 0.72; O 1.79 -1.87 0.69; O -2.51 -0.27 -1.30; O 0.77 0.46 2.80; O 1.66 2.46 -0.47; O -2.01 -0.32 2.29; O -0.36 -2.51 -1.79; O -1.10 -2.75 1.22; Zn -2.95 -1.31 0.62; O 1.64 -0.78 -2.77; O 3.09 0.67 1.34", "its_own_atoms'_wavenumbers_cm⁻¹": [368, 257, 184], "trapped_electrons'_Kohn–Sham_level_from_the_conduction_edge_eV": {"HSE06": -1.86, "DD-PBE0": -2.71, "HISS": -2.51, "HSE06, relaxed": -1.85}, "formation_energy_eV": {"r²SCAN": 1.28, "HSE06": 1.11, "DD-PBE0": 0.73, "HISS": 0.86, "HSE06, relaxed": 1.09}, "of_which_the_images'_correction_in_r²SCAN_eV": 0.01, "to_add_for_a_free_energy_eV": {"against": "1 bar of F₂ and 0.2 bar of O₂", "100 °C": -0.08}}], "between_the_charges'_forms_in_r²SCAN_Å": {"+1 and −1": 0.0}, "levels_from_the_conduction_edge_eV": {"(+1/−1)": {"r²SCAN": 1.25, "HSE06": 1.03, "DD-PBE0": 0.64, "HISS": 0.72, "HSE06, relaxed": 1.0}}, "stablest_of_these_charges_at_the_conduction_edge,_before_any_hop": {"r²SCAN": "+1", "HSE06": "+1", "DD-PBE0": "+1", "HISS": "+1", "HSE06, relaxed": "+1"}, "those_methods_agree_on_it": true, "formation_energy_of_this_site's_bare_vacancy,_before_any_settling_elsewhere,_by_charge_eV": {"+2": {"r²SCAN": 3.47, "HSE06": 3.81, "DD-PBE0": 4.63, "HISS": 4.9, "HSE06, relaxed": 3.86}, "0": {"r²SCAN": 3.63, "HSE06": 3.52, "DD-PBE0": 3.58, "HISS": 4.0, "HSE06, relaxed": 3.51}}, "energy_of_filling_it_from_½F₂,_with_electrons_at_the_conduction_edge_eV": {"from charge 0 to +1": {"r²SCAN": -4.85, "HSE06": -4.46, "DD-PBE0": -4.15, "HISS": -4.59, "HSE06, relaxed": -4.42}, "from charge +2 to +1": {"r²SCAN": -4.69, "HSE06": -4.75, "DD-PBE0": -5.19, "HISS": -5.48, "HSE06, relaxed": -4.77}}, "if_it_parts_into_that_vacancy_and_a_distant_ion": {"added_ions_compared_in_this_cell": 2, "formation_energy_of_the_lowest_at_−1_eV": {"r²SCAN": -3.05, "HSE06": -3.09, "DD-PBE0": -3.51, "HISS": -3.74, "HSE06, relaxed": -3.11}, "its_sum_with_the_neutral_vacancy's_eV": {"r²SCAN": 0.58, "HSE06": 0.43, "DD-PBE0": 0.07, "HISS": 0.26, "HSE06, relaxed": 0.4}, "that_sum_over_the_searched_form_at_−1_eV": {"r²SCAN": -0.7, "HSE06": -0.68, "DD-PBE0": -0.65, "HISS": -0.59, "HSE06, relaxed": -0.69}, "level_(+1/−1)_with_that_sum,_from_the_conduction_edge_eV": {"r²SCAN": 0.9, "HSE06": 0.69, "DD-PBE0": 0.32, "HISS": 0.43, "HSE06, relaxed": 0.65}}, "notes": ["At charge −1, the film doesn't go back once the defect is undone, but in r²SCAN stays 1.89 eV over where it began.", "In r²SCAN, HSE06, DD-PBE0, HISS and relaxed HSE06 it's a shallow donor here, unless the ion can leave its site behind, and this form at −1 is at most metastable."], "note_on_the_runs": "A run of rough relaxations has up to four, with the time of all and the steps of the longest.", "run_times": ["rough r²SCAN relaxations of a search, in our DFT code, 27 runs (156 atoms): 95 to 2,159 s each on 4 vCPUs (AMD EPYC, Intel Xeon).", "relaxations with a learned potential, and not DFT (156 atoms): 6 s on one shared H100.", "r²SCAN relaxation and single point, in our DFT code, 3 runs (156 atoms): 165 to 1,270 s each on 8 vCPUs (AMD EPYC, Intel Xeon).", "single points in HSE06, DD-PBE0, HISS, with the search for lower states, in our DFT code, 2 runs (156 atoms): 39 to 79 s each on one H100.", "HSE06 relaxation and single point, in our DFT code, 2 runs (156 atoms): 22 to 35 s each on one H100.", "r²SCAN force constants by finite differences, in our DFT code, 3 runs (156 atoms): 143 to 421 s each on 8 vCPUs (AMD EPYC, Intel Xeon).", "the molecule F₂ in each method, with its modes, in our DFT code (2 atoms): 183 s on 8 vCPUs (AMD EPYC).", "the molecule O₂ in each method, in our DFT code (2 atoms): 50 s on one H200.", "rough r²SCAN relaxations of a search, in our DFT code (156 atoms): 44 s on 8 vCPUs (AMD EPYC).", "r²SCAN relaxation and single point, in our DFT code (156 atoms): 13 s on one H200.", "single points in HSE06, DD-PBE0, HISS, with the search for lower states, in our DFT code (156 atoms): 42 s on one H200.", "HSE06 relaxation and single point, in our DFT code (156 atoms): 19 s on one H200.", "single points in r²SCAN, HSE06, DD-PBE0, HISS, with the search for lower states, in our DFT code (156 atoms): 111 s on one H200.", "single points in HSE06, with the search for lower states, in our DFT code (156 atoms): 31 s on one H200."]}